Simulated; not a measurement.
{"kind": "the pinning of a ferroelectric domain wall by a point defect", "material": "HfO₂", "phase": "the polar orthorhombic phase (Pca2₁), with its long axis a, its polar and spacer layers of oxygen stacked along b, and its polar axis c. Its non-polar parent is taken as the cubic fluorite", "condition": "a bulk crystal strained across its polar axis, by −2% in both directions, with c relaxed, as in a film", "wall": "180° wall on (010), with the tetragonal pattern kept and the polar layers in register", "domains": "B is A under the operation (−a,b,−c) about a cation's site of the cubic fluorite. The tetragonal pattern is the oxygen columns' alternating shift along a.", "route": "As the wall moves, each oxygen stays within its own tetrahedron of cations.", "defect": "a vacancy of O, neutral", "site": "at (0.25, 0.75, 0.25) of the non-polar parent's cell. The oxygen's site has 3 cation neighbours in A and 3 in B", "method": "Plane-wave PAW DFT at 0 K, with no applied field and no zero-point energy, in our DFT code, whose builds are named with the runs below. The main method is r²SCAN+rVV10, on whose forces the structures were relaxed. The periodic cell has 216 sites and two walls, and is 44 Å long. Its vectors are held at the clean cell's, midway through a step. The defect repeats every 7.2 Å along the wall, one to 52 Å², and every energy is for that area. One wall was put at 4 places, 4.9 Å apart. At each, the defect began on its own site, wherever the switching had carried that, and its diffusion wasn't searched. Deep in a domain the defect lies 12.3 Å or more from either wall. Each time DFT relaxed it, the learned potential PET-MAD then relaxed 11 shaken copies, and DFT tried the lowest other forms that it found, and those from the wall's other places, if any. PET-MAD also relaxed up to 22 starts each time with one nearby oxygen moved by about 1 Å. DFT tried up to three low forms from those, and any like forms from the other places, short of a hop, which lowered none of the structures. Switching carries the defect along, and a wall that leaves it behind wasn't calculated. A wall's stated distance leaves out any slide or lean of under a fifth of a step. At its lowest place, the host's moves and any empty site count from a clean cell whose wall lies only about there, which can shift them by 0.1 Å or more. A climbing elastic band joins each place to the next. It began on the clean wall's path, and on another too where PET-MAD found a lower one from other orders of the moving rows. The values in r²SCAN, PBEsol, LDA and HSE06 are single points on the main method's structures, stretched to each one's own lattice, which tend to agree better than separate relaxations would. At this wall the LDA can favour the form halfway through a step, where it usually has no point. So its barriers, which count from a band's ends, can lie far under its highest climbs, as they did by 21 to 69% in three alloys that are rich in Zr. Our DFT code's energies are on a shifted 2×2×1 k-mesh, at a cutoff of 540 eV (510 in HSE06). Its search for lower electronic states was on for each of those points. They began as closed shells, and all of the main method's were also tested with spin.", "numerical_checks": "For 55 cases in AlN, GaN and ZnO, a cell of 1.5 or 2 times the area, with longer columns, changed 54 bindings by 0.012 eV on average (7% of their mean size, and 0.15 eV at most, though some under 0.04 eV rose by half or more), and one by 0.22 eV, or 46% (GaN's N vacancy with a charge of +3, which took another form in the wider cell). But the barrier through the defect, less the clean wall's, fell in 46 of the 47 that have one, on average by about 100% of its mean size, and in nine enough to change its sign. For three defects in PbTiO₃, at 2.25 times the area, those two changes were 27% and 87%. For six at HfO₂'s Pbca wall, at twice the area, they were 7% and 104%, and for a charged vacancy the second changed sign. At another of HfO₂'s (010) walls three bindings fell by 8 to 38%, most for a charged vacancy that had held the wall partway through a step. So barriers, and such bindings, hold only for the cell that is named. Other walls of fluorites, and the niobates, hadn't been compared so. In 16 cases VASP's bindings on the same structures differed by 4% on average. Three times as many shaken copies changed none of 15 defects in AlN, HfO₂ and PbTiO₃ by over 1 meV, but shakes can miss a lower form altogether. Only fluorites can have had such starts, and the method says if they did. ", "series": ["The 180° wall on (010), with the tetragonal pattern kept and the polar layers in register, moving so that each oxygen stays within its own tetrahedron of cations, in HfO₂, a bulk crystal strained across its polar axis, by −2% in both directions, with c relaxed, as in a film, with a defect at (0.25, 0.75, 0.25) of the non-polar parent's cell, in a supercell of 216 sites, changing the defect", "The 180° wall on (010), with the tetragonal pattern kept and the polar layers in register, moving so that each oxygen stays within its own tetrahedron of cations, in HfO₂, with a vacancy of O, neutral, at (0.25, 0.75, 0.25) of the non-polar parent's cell, changing the biaxial strain"], "lab_check": "No measured wall energy, barrier or binding energy was found for HfO₂ or ZrO₂, so these values are unchecked. Of the first twelve 180° walls calculated in Hf₀.₅Zr₀.₅O₂, the main method's lowest is the one that is locally Pbca, which is the one that has been imaged (PMC8814215). That is a weak test, since earlier calculations agree. A preprint's line scans find more La at two of HfO₂'s walls than in the domains (arXiv:2603.15041), and our mark, set beforehand, was that La paired with a vacancy binds by over 0.05 eV at more than half of the walls. It does so at four of the six that were calculated, one of them by only 0.07 eV, and the other two give no binding, since the vacancy hops. That too is weak, as it tests only a sign, and our rule for telling a hop was settled after those runs.", "frame": "The wall lies in the xy plane, with the domain A above it and B below, and a step moves it upwards, so that B grows. From the non-polar parent, A's cations are shifted against its anions towards +x, and B's towards −x, and at a 90° wall both towards +z as well. A row is a line of atoms along x.", "meanings": "The binding energy is how far the lowest of the wall's places lies below the defect deep in the domain that it prefers. It's about zero or negative for a defect that repels the wall. It's counted from the named site, and another may be far lower even in a domain. The highest climb is the largest rise from any place to a later one as the wall passes, where steps beyond those calculated are taken to have the clean barrier.", "binding_energy_eV": {"r²SCAN+rVV10": 0.068, "r²SCAN": 0.066, "PBEsol": 0.064, "LDA": 0.061, "HSE06": 0.073}, "energy_deep_in_B_less_that_deep_in_A_eV": {"r²SCAN+rVV10": 0.0, "r²SCAN": 0.0, "PBEsol": 0.0, "LDA": 0.0, "HSE06": 0.001}, "clean_wall's_barrier_eV": {"r²SCAN+rVV10": 0.163, "r²SCAN": 0.19, "PBEsol": 0.131, "LDA": 0.064, "HSE06": 0.136}, "barrier_of_the_step_through_the_defect_upwards_and_downwards_eV": {"r²SCAN+rVV10": [0.063, 0.063], "r²SCAN": [0.081, 0.081], "PBEsol": [0.066, 0.066], "LDA": [0.027, 0.028], "HSE06": [0.052, 0.05]}, "highest_climb_to_pass_the_defect_upwards_and_downwards_eV": {"r²SCAN+rVV10": [0.231, 0.23], "r²SCAN": [0.257, 0.256], "PBEsol": [0.195, 0.195], "LDA": [0.126, 0.126], "HSE06": [0.209, 0.208]}, "agreement": "The methods agree on the sign of the defect's binding energy to the wall, and span 16% of the largest value. The methods agree on the sign of the barrier of the step through the defect, as the mean of its two directions, less the clean wall's, and span 66% of the largest value. The methods agree on the sign of the highest climb to pass the defect, in the harder direction, less the clean wall's barrier, and span 16% of the largest value.", "as_the_wall_passes": {"states": ["defect deep in A", "wall 7.4 Å below the defect", "top of band 1", "wall 2.5 Å below the defect", "top of band 2", "wall 2.5 Å above the defect", "top of band 3", "wall 7.3 Å above the defect", "defect deep in B"], "energies_eV": {"r²SCAN+rVV10": [0.0, -0.003, 0.138, -0.068, -0.005, -0.068, 0.138, -0.003, 0.0], "r²SCAN": [0.0, -0.003, 0.163, -0.066, 0.015, -0.065, 0.163, -0.003, 0.0], "PBEsol": [0.0, -0.003, 0.109, -0.064, 0.002, -0.064, 0.109, -0.003, 0.0], "LDA": [0.0, -0.003, 0.049, -0.061, -0.034, -0.061, 0.049, -0.003, 0.0], "HSE06": [0.0, -0.003, 0.11, -0.073, -0.021, -0.072, 0.11, -0.004, 0.001]}}, "in_r²SCAN+rVV10": {"clean_wall_energy_mJ_per_m2": 507, "single_domain": {"lattice_Å": {"a": 5.127, "b": 4.917, "c": 5.111}, "tensile_stress_GPa": {"a": -11.0, "b": -10.3, "c": 0.0}, "change_of_polarisation_as_the_wall_passes_by_Berry_phases_µC_per_cm2": 120.4}, "deep_in_A": {"a vacancy of O": {"distances_of_the_nearest_counter_ions_from_the_empty_site_Å": [1.95, 2.07, 2.16, 3.25]}, "furthest_move_of_a_host_atom": "O, by 0.09 Å"}, "deep_in_B": {"a vacancy of O": {"distances_of_the_nearest_counter_ions_from_the_empty_site_Å": [1.95, 2.07, 2.16, 3.26]}, "furthest_move_of_a_host_atom": "O, by 0.09 Å"}, "at_the_lowest_of_the_wall's_places": {"a vacancy of O": {"distances_of_the_nearest_counter_ions_from_the_empty_site_Å": [1.93, 2.08, 2.11, 2.96]}, "furthest_move_of_a_host_atom": "O, by 0.13 Å"}}, "from_the_last_filled_level_to_the_first_empty_one_on_the_k-mesh_deep_in_A_deep_in_B_and_at_the_lowest_place_eV": {"r²SCAN+rVV10": [1.8, 1.8, 1.88], "HSE06": [2.41, 2.42, 2.5], "with_the_walls_and_no_defect": {"r²SCAN+rVV10": 5.03, "HSE06": 6.16}}, "structure_in_r²SCAN+rVV10": {"about": "The atoms within 3.9 Å of the defect at the lowest of the wall's places, in Å from it.", "atoms": ["Hf 0.880 0.771 1.535", "Hf -1.722 0.583 -1.002", "Hf 0.810 -1.659 -1.023", "O -0.449 -0.612 -2.320", "O 0.063 2.496 0.536", "O 0.103 -2.502 0.601", "O 2.495 -1.053 0.046", "O -2.595 -1.061 0.016", "O -0.452 1.931 -1.984", "O -0.432 -0.662 2.758", "O -2.469 1.454 0.603", "Hf -1.648 -1.894 1.577", "O 2.641 1.459 0.587", "O 2.114 -0.473 -2.388", "O -0.437 1.781 2.755", "O 2.110 -0.426 2.768", "Hf 0.832 0.909 -3.310", "Hf 3.344 0.588 -1.038", "O 2.103 2.116 -1.976", "Hf 0.803 3.459 -1.045", "O -0.458 -3.196 -1.961", "O -2.996 -0.463 -2.374"]}, "run_times": ["r²SCAN+rVV10 relaxation of the unit cell in our DFT code, with starts or steps proposed by the learned potential PET-MAD, and its Berry phases, 2 runs (12 atoms): 73 to 84 s each on 8 vCPUs (AMD EPYC).", "r²SCAN+rVV10 relaxations and elastic bands of a clean wall in our DFT code, with starts or steps proposed by the learned potential PET-MAD and a rough term for long-range fields (108 atoms): 6,459 s on 16 vCPUs (Intel Xeon).", "r²SCAN+rVV10 single points in our DFT code, with a search for lower electronic states, 3 runs (108 to 216 atoms): 541 to 17,769 s each on 16 vCPUs (AMD EPYC, AMD EPYC 9755).", "r²SCAN+rVV10 relaxations and elastic bands of the clean wall in the defect's cell, in our DFT code, with starts or steps proposed by the learned potential PET-MAD (216 atoms): 3,916 s on 32 vCPUs (AMD EPYC).", "r²SCAN+rVV10 relaxations of the defect with the wall at one place, in our DFT code, with starts or steps proposed by the learned potential PET-MAD, 6 runs (215 atoms): 329 to 616 s each on 16 vCPUs (AMD EPYC, Intel Xeon).", "r²SCAN+rVV10 relaxations in our DFT code, where the defect's forms at the wall's places differed, from each other's: 7 s on 16 vCPUs (Intel Xeon).", "a search by the learned potential PET-MAD for forms of the defect with one anion moved far, and r²SCAN+rVV10 relaxations in our DFT code of any low ones, 6 runs (215 atoms): 465 to 1,267 s each on 16 vCPUs (AMD EPYC, Intel Xeon).", "r²SCAN+rVV10 elastic bands of one step of the wall, in our DFT code, with starts or steps proposed by the learned potential PET-MAD, 3 runs (215 atoms): 2,388 to 3,247 s each on 16 vCPUs (AMD EPYC).", "r²SCAN relaxation of the unit cell in our DFT code, with starts or steps proposed by the learned potential PET-MAD, and its Berry phases, 2 runs (12 atoms): 61 to 83 s each on 8 vCPUs (AMD EPYC).", "r²SCAN single points in our DFT code, with a search for lower electronic states, 2 runs (215 to 216 atoms): 4,729 to 5,933 s each on 16 vCPUs (Intel Xeon).", "PBEsol relaxation of the unit cell in our DFT code, with starts or steps proposed by the learned potential PET-MAD, and its Berry phases, 2 runs (12 atoms): 63 to 74 s each on 8 vCPUs (AMD EPYC).", "PBEsol single points in our DFT code, with a search for lower electronic states, 2 runs (215 to 216 atoms): 607 to 792 s each on 16 vCPUs (AMD EPYC).", "LDA relaxation of the unit cell in our DFT code, with starts or steps proposed by the learned potential PET-MAD, and its Berry phases, 2 runs (12 atoms): 55 to 128 s each on 8 vCPUs (AMD EPYC).", "LDA single points in our DFT code, with a search for lower electronic states, 2 runs (215 to 216 atoms): 327 to 2,022 s each on 16 vCPUs (Intel Xeon).", "HSE06 relaxation of the unit cell in our DFT code, with starts or steps proposed by the learned potential PET-MAD, 2 runs (12 atoms): 63 to 91 s each on 8 vCPUs (AMD EPYC, Intel Xeon).", "HSE06 single points in our DFT code, with a search for lower electronic states (216 atoms): 4,489 s on 32 vCPUs (AMD EPYC).", "HSE06 single points in our DFT code, with a search for lower electronic states (215 atoms): 313 s on one H100."]}